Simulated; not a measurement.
{"formula": "Cs4PbBr6", "space_group": "R-3c", "property": "the gap and the moments in a hybrid functional", "method": {"name": "a hybrid functional, starting from the crystal as relaxed in r²SCAN+rVV10", "program": "dft", "settings": {"hybrid": "r2SCANh"}, "run_in": "r²SCANh", "as_run": ["The DFT code calculated the crystal as relaxed in r²SCAN+rVV10, with no atom moved, in r²SCANh, which has 10% exact exchange at every range, with the rest of exchange and correlation from r²SCAN."], "in_general": "Bands and any moments are made self-consistent in the hybrid from the ground state's magnetic order, with atoms held and without spin–orbit coupling. The less a crystal screens, the more exact exchange it needs. In our tests against 125 nonmagnetic solids' measured gaps, HSE06 was mostly nearer where PBE0 gave under 5 eV, which averaged 0.5 too wide. PBE0 was nearer above. Beyond 6.5 eV both fell short. The DFT code gives the levels and the moments, and our own scripts find the band edges among them.", "caveats": ["Spin–orbit coupling, which is left out, may narrow this gap. In our tests on 186 insulators with lead, pooled over methods from PBE and r²SCAN to hybrids and G₀W₀, it took 0.3 eV off the gap in the median, and up to 1.4."]}, "notes": ["The DFT code calculated the crystal as relaxed in r²SCAN+rVV10, with no atom moved, in r²SCANh, which has 10% exact exchange at every range, with the rest of exchange and correlation from r²SCAN."], "values": {"band_gap_by_r²SCANh_in_eV": 4.81}, "structure": {"cell": {"a": 13.597, "c": 17.244}, "sites": [["Cs", "6a", 0, 0, 0.25], ["Cs", "18e", 0.3769, 0, 0.25], ["Pb", "6b", 0, 0, 0], ["Br", "36f", 0.0297, 0.1948, 0.398]], "relaxed_in": "r²SCAN+rVV10", "starting_structure": "a measured one from the Crystallography Open Database"}, "notes_on_the_results": {"notes": ["Band gap (r²SCANh): 4.81 eV, direct, at Γ. The valence bands are as high at the zone-boundary point k = (0, 0, 1.5), to within 0.01 eV. Spin–orbit coupling, which is left out, may narrow this gap. In our tests on 186 insulators with lead, pooled over methods from PBE and r²SCAN to hybrids and G₀W₀, it took 0.3 eV off the gap in the median, and up to 1.4. r²SCAN+rVV10's own gap is 4.20 eV, and direct. Here k is in the reciprocal axes of the conventional cell."]}, "run_times": {"this_calculation": ["r²SCANh single point (22 atoms, 2×2×2 k-mesh): 13 s on 32 vCPUs (AMD EPYC)."]}}